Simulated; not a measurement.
{"formula": "Sc6PSe3S2", "space_group": "C2/m", "property": "plasma frequency and Fermi velocity", "method": {"name": "r²SCAN", "program": "The DFT code and BoltzTraP2 26.3.1", "known_error": "In our tests on 28 metals, its plasma frequencies missed the measured ones by 13% in the median and were mostly too high, most of all in the magnets Fe and FeSn, at 1.7 and 2.6 times the measured."}, "notes": ["BoltzTraP2 interpolated the bands from 2001 irreducible k-points. The sums over the Fermi surface are at 300 K, without spin–orbit coupling. The plasma frequency is Drude's, unscreened. All electrons are taken to have one mean free path λ, which isn't calculated. Correlations that make electrons heavier are left out."], "structure": {"cell": {"a": 6.529, "b": 11.314, "c": 6.623, "beta": 109.14}, "sites": [["Sc", "4i", 0.25, 0, 0.7773], ["Sc", "8j", 0.2361, 0.1622, 0.2229], ["P", "2a", 0, 0, 0], ["Se", "2d", 0, 0.5, 0.5], ["Se", "4h", 0, 0.1685, 0.5], ["S", "4g", 0, 0.3336, 0]], "relaxed_in": "r²SCAN", "starting_structure": "a calculated one from the Alexandria database"}, "values": {"plasma_frequency_eV": 3.31, "rms_fermi_velocity_1e5_m_per_s": 4.22, "resistivity_times_mean_free_path_1e-16_ohm_m2": 20.5, "lowest_plasma_frequency_eV": 2.41, "highest_plasma_frequency_eV": 3.76, "resistivity_times_mean_free_path_along_best_axis_1e-16_ohm_m2": 16.5, "resistivity_times_mean_free_path_along_worst_axis_1e-16_ohm_m2": 34.8}, "ground_state": {"method": "r²SCAN", "program": "dft", "energy_above_hull_meV_per_atom": 20, "magnetic_order": "none"}, "notes_on_the_results": {"notes": ["The plasma frequency is 3.76 eV at 8° from the normal to the bc plane, 3.59 along b and 2.41 at 8° from c, with a root mean square of 3.31. On their own k-mesh, these sums have 0.45 states per eV and atom at the Fermi level.", "The resistivity times λ is 16.5 × 10⁻¹⁶ Ω m² at 9° from the normal to the bc plane, 17.6 along b and 34.8 at 9° from c, with a harmonic mean of 20.5."]}, "run_times": {"this_property": ["r²SCAN single point with band energies, 8 runs (12 atoms, 200 k-points): from 13 s (bands at 94 k-points) to 42 s (bands at 1,001 k-points) on 16 vCPUs (AMD EPYC), summing to 3.5 min.", "BoltzTraP2, band interpolation and Boltzmann transport, 4 runs (12 atoms, 6 bands): from 3 s (282 irreducible k-points) to 24 s (2,001 irreducible k-points) on 4 vCPUs (AMD EPYC), summing to 35 s.", "Together these used 58 vCPU-minutes."]}}